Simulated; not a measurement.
{"material": "amorphous Ge₃₁Si₂₆Se₂₂Te₂₁", "family": "selector and phase-change alloys", "design": {"base": "Te", "second": "Si", "second_percent": 26, "third": "Ge", "third_percent": 31, "fourth": "Se", "fourth_percent": 22}, "nominal_atomic_percent": {"Ge": 31.0, "Se": 22.0, "Si": 26.0, "Te": 21.0}, "method": "One cell of this glass, which learned potentials quenched from the melt and DFT then relaxed. One cell's values scatter about the glass's. The melts were cooled under a load, which was chosen to bring six trial glasses near their measured densities. So fast a quench leaves more disorder than a real glass has, and the composition may really crystallise or unmix. VASP then calculated the cells in r²SCAN+rVV10 at one k-point, without spin. A cell counts as relaxed if no force is over 0.15 eV/Å. A learned potential proposes how the ions follow a strain or a field, and directions in which it slides are pinned. That can leave one cell's modulus a fifth too high. The moduli are Voigt's averages, an upper bound. Neighbours are counted within 0.4 Å of the sum of their covalent radii but not across four-membered rings, and their means are over the atoms. The mean bond length averages each kind of bond's median. The formation energy is from the elements' crystals and molecules, whose runs had their own cutoff and k-meshes, with no correction. The electrons' responses are plain r²SCAN's. The spectrum is of independent electrons on a finer mesh, with the empty bands raised by HSE06's shift. Tauc's line is fitted where α is 100,000 to 400,000 per cm. The index is at 1550 nm, from that spectrum alone. The index leaves out the defects' absorption, below the Tauc gap or under 0.25 eV in r²SCAN. A nearly gapless cell's index can be a fifth from the others'.", "check_against_measurements": {"summary": "Against measurements on chalcogenide films and glasses, this method's mean error, and its root-mean-square error in a change, were: density 3% low and 4% (32 cases, and 1 with no value); Young's modulus 14% low and 20% (32 cases); index 7% high and 11% (18 cases); dielectric constant κ 4% high and 24% (8 cases, and 2 with no value); Tauc gap 22% low and 29% (27 cases). Over amorphous materials of all sorts, they were 1% high and 2% for 50 bond lengths, and 1% high and 13% for 53 coordination numbers. Between like materials the Tauc gap did no better than predicting no change. There were too few cases to judge dielectric constant κ. No formation energy or thermal conductivity was compared.", "properties": {"density": {"bar": "met", "least_change_taken_as_resolved": "10%"}, "Young's modulus": {"bar": "missed, with an error in a change of 20%, against a bar of 13% and 44% for predicting no change", "least_change_taken_as_resolved": "22%"}, "refractive index": {"bar": "missed, with an error in a change of 11%, against a bar of 3.5% and 22% for predicting no change", "least_change_taken_as_resolved": "13%"}, "mean bond length": {"bar": "missed, with an error in a change of 2.7% among films, against a bar of 2% and 22% for predicting no change", "least_change_taken_as_resolved": "4%"}, "mean coordination number": {"bar": "missed, with an error in a change of 13% (15% among films), against a bar of 10% and 69% for predicting no change", "least_change_taken_as_resolved": "17%"}}, "failed": {"Tauc gap, between like materials": "an error in a change of 29%, against a bar of 9% and 24% for predicting no change"}}, "atoms_in_the_cell": {"Ge": 31, "Se": 22, "Si": 26, "Te": 21}, "density_g_per_cm3": 4.495, "youngs_modulus_gpa": 40.696, "mean_coordination": 3.18, "mean_bond_length_angstrom": 2.479, "formation_energy_ev_per_atom": -0.029, "bulk_modulus_gpa": 26.584, "shear_modulus_gpa": 16.345, "failures": [], "structure_from_the_learned_potential": {"cubic_cell_side_angstrom": 14.065, "positions_angstrom": {"Ge": [[2.898, 7.036, 12.867], [10.055, 4.182, 1.02], [3.571, 12.955, 10.27], [5.422, 2.984, 2.147], [6.853, 11.545, 4.173], [10.282, 11.444, 9.816], [13.766, 8.516, 13.406], [2.036, 9.239, 13.681], [0.909, 12.874, 2.069], [12.834, 7.69, 4.301], [7.158, 4.082, 3.686], [3.814, 0.882, 7.05], [6.886, 8.263, 5.315], [2.949, 4.696, 13.962], [13.023, 6.399, 0.4], [4.742, 13.312, 1.643], [13.896, 0.79, 3.14], [3.369, 6.175, 7.929], [11.461, 13.425, 10.692], [6.737, 0.394, 12.662], [5.169, 1.296, 0.298], [10.14, 1.523, 10.764], [0.642, 4.519, 0.896], [7.22, 12.132, 13.36], [12.654, 1.738, 8.297], [9.656, 9.612, 3.279], [5.493, 11.481, 6.316], [0.318, 3.294, 3.08], [6.254, 5.788, 5.282], [7.893, 11.855, 9.516], [5.297, 4.546, 10.295]], "Se": [[3.389, 10.693, 11.152], [5.785, 3.345, 8.22], [4.138, 8.505, 7.441], [11.521, 0.425, 3.363], [0.597, 0.178, 5.361], [11.19, 10.24, 7.952], [1.745, 12.954, 13.891], [9.49, 8.14, 5.425], [12.287, 6.829, 10.15], [2.185, 2.304, 9.701], [5.218, 11.407, 0.298], [0.207, 9.657, 9.92], [9.143, 11.84, 0.779], [4.648, 5.161, 1.49], [0.911, 6.754, 7.481], [8.894, 2.507, 5.004], [12.297, 12.929, 12.912], [0.469, 4.099, 5.412], [6.764, 13.596, 2.936], [1.757, 6.125, 10.944], [11.541, 7.89, 1.955], [5.226, 7.581, 12.351]], "Si": [[12.667, 8.764, 11.311], [5.95, 8.69, 8.757], [7.144, 4.93, 7.342], [5.312, 9.423, 10.959], [12.412, 9.799, 0.837], [8.977, 1.589, 8.661], [10.962, 11.179, 13.597], [0.401, 7.388, 9.562], [3.018, 12.669, 3.205], [9.289, 10.078, 6.696], [4.172, 2.454, 10.926], [1.707, 9.276, 2.08], [10.663, 9.965, 11.637], [7.185, 10.413, 7.732], [7.243, 10.623, 11.507], [8.5, 1.999, 12.484], [1.626, 0.388, 10.801], [5.442, 0.447, 10.617], [7.137, 0.086, 8.982], [11.211, 2.339, 4.544], [12.688, 3.079, 6.256], [1.477, 1.024, 13.081], [3.408, 2.393, 13.143], [2.865, 0.262, 4.87], [13.918, 10.708, 2.389], [9.032, 3.528, 7.172]], "Te": [[10.682, 0.227, 7.358], [6.376, 14.042, 6.54], [9.458, 1.7, 0.736], [3.009, 12.458, 7.787], [3.04, 2.155, 3.131], [7.753, 6.826, 8.898], [11.058, 5.359, 13.01], [13.802, 13.508, 9.278], [11.155, 4.908, 7.116], [11.75, 4.36, 3.062], [1.144, 7.063, 3.132], [13.556, 2.28, 13.963], [8.254, 5.738, 2.029], [3.327, 10.237, 3.826], [7.57, 4.232, 11.908], [9.418, 11.899, 4.876], [12.152, 3.104, 10.466], [6.954, 9.266, 2.755], [8.64, 8.56, 12.049], [3.748, 5.347, 5.35], [13.067, 10.353, 4.703]]}}, "structure_relaxed_by_dft": {"cubic_cell_side_angstrom": 13.981, "positions_angstrom": {"Ge": [[2.86, 7.016, 12.806], [10.035, 4.192, 0.956], [3.575, 12.906, 10.23], [5.496, 2.942, 2.096], [6.836, 11.512, 4.159], [10.204, 11.394, 9.769], [13.716, 8.494, 13.328], [2.078, 9.228, 13.598], [0.943, 12.753, 2.041], [12.785, 7.632, 4.372], [7.18, 4.091, 3.636], [3.733, 0.92, 7.032], [6.798, 8.213, 5.287], [2.977, 4.669, 13.88], [12.999, 6.358, 0.357], [4.72, 13.232, 1.624], [13.838, 0.778, 3.027], [3.343, 6.01, 7.947], [11.416, 13.346, 10.688], [6.686, 0.405, 12.56], [5.115, 1.284, 0.266], [10.106, 1.546, 10.736], [0.644, 4.462, 0.864], [7.194, 12.079, 13.272], [12.601, 1.672, 8.232], [9.654, 9.474, 3.264], [5.327, 11.437, 6.225], [0.301, 3.266, 3.064], [6.239, 5.752, 5.241], [7.818, 11.815, 9.417], [5.166, 4.65, 10.15]], "Se": [[3.372, 10.702, 11.181], [5.735, 3.321, 8.135], [4.017, 8.405, 7.554], [11.479, 0.343, 3.315], [0.594, 0.16, 5.275], [11.103, 10.149, 7.912], [1.805, 12.83, 13.785], [9.386, 8.047, 5.445], [12.121, 6.863, 10.03], [2.11, 2.311, 9.623], [5.218, 11.299, 0.332], [0.247, 9.576, 9.822], [9.091, 11.863, 0.82], [4.728, 5.125, 1.448], [0.893, 6.593, 7.464], [8.82, 2.369, 4.967], [12.29, 12.774, 12.887], [0.546, 3.954, 5.416], [6.75, 13.572, 2.894], [1.586, 5.99, 10.999], [11.474, 7.793, 1.961], [5.175, 7.527, 12.23]], "Si": [[12.591, 8.756, 11.229], [5.921, 8.655, 8.722], [7.121, 4.919, 7.3], [5.267, 9.417, 10.899], [12.314, 9.724, 0.872], [8.918, 1.606, 8.638], [10.87, 11.099, 13.57], [0.37, 7.288, 9.522], [3.032, 12.586, 3.212], [9.209, 10.027, 6.658], [4.119, 2.516, 10.822], [1.725, 9.205, 2.048], [10.582, 9.92, 11.605], [7.063, 10.384, 7.611], [7.215, 10.574, 11.438], [8.422, 2.029, 12.42], [1.623, 0.388, 10.754], [5.388, 0.522, 10.519], [7.068, 0.13, 8.908], [11.138, 2.251, 4.486], [12.618, 2.997, 6.185], [1.453, 0.996, 13.025], [3.358, 2.383, 13.046], [2.872, 0.301, 4.827], [13.854, 10.611, 2.386], [8.978, 3.491, 7.122]], "Te": [[10.591, 0.225, 7.281], [6.289, 0.009, 6.472], [9.36, 1.715, 0.761], [2.848, 12.439, 7.775], [3.069, 2.219, 3.111], [7.73, 6.779, 8.904], [11.02, 5.382, 12.856], [13.732, 13.392, 9.239], [11.089, 4.861, 7.01], [11.665, 4.329, 3.077], [1.125, 7.007, 3.121], [13.418, 2.221, 13.858], [8.288, 5.795, 2.024], [3.317, 10.163, 3.867], [7.522, 4.252, 11.81], [9.437, 11.793, 4.802], [12.11, 3.129, 10.349], [6.918, 9.191, 2.735], [8.578, 8.494, 12.041], [3.73, 5.402, 5.296], [13.108, 10.293, 4.74]]}}, "run_times": ["melt and quench on a learned NEP in LAMMPS, and an anneal on PET-MAD-S 1.6, 6 runs (100 atoms): 1,159 to 1,689 s each on 4 vCPUs (AMD EPYC).", "r²SCAN+rVV10 relaxation in VASP, 6 runs (100 atoms): 347 to 2,303 s each on 16 vCPUs (AMD EPYC).", "r²SCAN response to a field in VASP, 4 runs (100 atoms): 2,263 to 4,394 s each on 16 vCPUs (AMD EPYC).", "r²SCAN+rVV10 force constants in VASP, 4 runs (100 atoms): 376 to 1,238 s each on 16 vCPUs (AMD EPYC).", "r²SCAN+rVV10 elastic constants in VASP, 6 runs (100 atoms): 773 to 1,198 s each on 16 vCPUs (AMD EPYC).", "HSE06 levels in VASP, 4 runs (100 atoms): 122 to 287 s each on 16 vCPUs (AMD EPYC).", "r²SCAN optical spectrum in VASP, 4 runs (100 atoms): 450 to 908 s each on 16 vCPUs (AMD EPYC)."]}